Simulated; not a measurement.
{"formula": "Tl", "space_group": "P6_3/mmc", "property": "sound speeds, the Debye temperature, and rough estimates of the thermal conductivity", "method": {"name": "Christoffel's equation for sound, starting from the crystal as relaxed in PBE+D3", "program": "dft", "run_in": "PBE+D3", "by_quantity": ["Debye temperature, longitudinal speed of sound, transverse speed of sound: PBE+D3, from the elastic constants"], "in_general": "The elastic constants, from strained cells in the ground state's own method, give the speeds and the Debye temperature. Cahill's model gives the conductivity of a glass, and Slack's formula a rough one for the crystal, with no scattering calculated and the anharmonicity guessed from Poisson's ratio. In our test on 51 measured crystals, with r²SCAN's elastic constants, Slack's was typically off by a factor of 2.6, either way. The ground state's own program gives the stresses. Our own scripts fit the elastic constants to them, and apply the published formulas."}, "values": {"longitudinal_sound_speed_of_a_polycrystal_in_km/s": 1.94, "shear_sound_speed_of_a_polycrystal_in_km/s": 0.82, "Debye_mean_of_the_sound_speeds_in_km/s": 0.91, "highest_sound_speed_in_any_direction_in_km/s": 2.2, "lowest_sound_speed_in_any_direction_in_km/s": 0.65, "acoustic_impedance_of_a_polycrystal_in_MRayl": 22.2, "Debye_temperature_from_the_elastic_constants_in_K": 87, "least_lattice_thermal_conductivity_at_300_K_by_Cahill's_model_in_W/(m_K)": 0.21, "lattice_thermal_conductivity_at_300_K_by_Slack's_formula_in_W/(m_K)": null}, "structure": {"cell": {"a": 3.504, "c": 5.559}, "sites": [["Tl", "2c", "1/3", "2/3", 0.25]], "relaxed_in": "PBE+D3", "starting_structure": "a measured one from the Crystallography Open Database"}, "notes_on_the_results": {"notes": ["Sound, from the elastic constants by the DFT code's PBE+D3: in a polycrystal 1.94 km/s lengthwise and 0.82 in shear, from a bulk modulus of 32.9 GPa, a shear modulus of 7.6 GPa and a density of 11.48 g/cm³. Its acoustic impedance is 22.2 MRayl.", "The three waves' speeds in km/s are 1.86, 0.89 and 0.65 along a; 2.20, 0.89 and 0.89 along c. Over all directions they range from 0.65 to 2.20.", "Debye temperature: 87 K, from a mean speed of 0.91 km/s, which is over the single crystal's directions and weights the slowest waves most.", "Cahill's model gives 0.21 W/(m K) at 300 K for the conductivity that its lattice would have as a glass, which is roughly the least that it could have.", "In PBE+D3 it is a metal, whose electrons carry and scatter heat, so Slack's estimate is left out."]}, "run_times": {"this_calculation": ["PBE+D3 relaxation in a fixed cell for the elastic constants, 2 runs (2 atoms, 7,935 k-points, 1 step): 3 to 4 s each on 4 vCPUs (AMD EPYC).", "PBE+D3 relaxation in a fixed cell for the elastic constants, 2 runs (2 atoms, 7,935 k-points, 3 steps): 10 to 16 s each on 16 vCPUs (AMD EPYC).", "Together these used 7.4 vCPU-minutes."]}}